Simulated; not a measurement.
{"formula": "BaSrTi2O6", "space_group": "Fm-3m", "property": "an insulator's gap by GW with its levels iterated, and r²SCAN's screening held", "method": {"name": "evGW₀, starting from the crystal as relaxed in r²SCAN", "program": "VASP 6.6.1; our DFT code", "as_run": ["evGW₀, by VASP on top of our DFT code's G₀W₀, on the structure that r²SCAN relaxed in our DFT code, without spin–orbit coupling or phonons. The levels in G are iterated, while the orbitals and the screening stay r²SCAN's."], "by_quantity": ["band gap, least direct gap: evGW₀"], "in_general": "The quasiparticle levels are put back into the Green's function until they reproduce themselves, while the orbitals and the screening stay r²SCAN's. That suits s and p semiconductors, and fails where r²SCAN's bands are poor. Spin–orbit coupling and phonons are left out. On nine simple solids it missed measured gaps, with phonons' effect removed, by 0.1 eV on average and 0.4 at worst. Those tests extrapolated the basis, where this calculation takes our DFT code's correction for it, and their errors needn't hold where compact d or f levels form a band edge. Our DFT code calculates the first step and VASP the further cycles. Our own scripts extrapolate the first step in k-points, apply our DFT code's correction for the incomplete basis, add the cycles' change, and interpolate onto denser bands.", "caveats": ["The real crystal has Ba and Sr at random. This is an ordered cubic model of it, in which they alternate."]}, "notes": ["evGW₀, by VASP on top of our DFT code's G₀W₀, on the structure that r²SCAN relaxed in our DFT code, without spin–orbit coupling or phonons. The levels in G are iterated, while the orbitals and the screening stay r²SCAN's."], "caution": "Some of these results are doubtful; see the notes after them.", "values": {"band_gap_by_evGW₀_in_eV": 3.66, "least_direct_gap_by_evGW₀_in_eV": 3.66}, "structure": {"cell": {"a": 7.905}, "sites": [["Ba", "4a", 0, 0, 0], ["Sr", "4b", 0.5, 0.5, 0.5], ["Ti", "8c", 0.25, 0.25, 0.25], ["O", "24d", 0, 0.25, 0.25]], "relaxed_in": "r²SCAN", "starting_structure": "a guess, made by putting Sr on some of the Ba sites of a supercell of BaTiO3"}, "notes_on_the_results": {"notes": ["Band gap by evGW₀: 3.66 eV, direct, at Γ. Other k-points, in another valley or along a flat band, lie so near an edge in energy that whether the gap is direct is too close to tell. Taken at face value, the valence band is 0.02 eV lower at a point near k = (0.33, 0, 0) than at Γ. Here k is in the reciprocal axes of the conventional cell.", "Between the two edge states r²SCAN gives a gap of 2.21 eV, one step of GW from it gives 3.31 and evGW₀ gives 3.66.", "One step keeps only the share Z of the correction, 0.73 at the top and 0.74 at the bottom.", "Convergence: the first step is our DFT code's, extrapolated in its k-mesh, and with that program's own correction for its incomplete basis, which VASP's cycles lack. What the cycles add to it is VASP's, on 16 k-points with the screening cut off at 100 eV. The numerical error is about ±0.26 eV, its largest part from the first step. That error's share from the basis isn't measured for this crystal, but is taken as 40% of G₀W₀'s correction for it, and at least 0.25 eV, with more for the cycles.", "The compact d levels of Ti converge very slowly with the basis in GW, so where they form a band edge, the gap rests on our DFT code's correction for that basis, and may be off by a few tenths of an eV. But its accuracy isn't established for Ti, where the error may be larger."], "on_the_method": {"caveats": ["The compact d levels of Ti converge very slowly with the basis in GW, so where they form a band edge, the gap rests on our DFT code's correction for that basis, and may be off by a few tenths of an eV. But its accuracy isn't established for Ti, where the error may be larger.", "The numerical error is about ±0.26 eV, its largest part from the first step. That error's share from the basis isn't measured for this crystal, but is taken as 40% of G₀W₀'s correction for it, and at least 0.25 eV, with more for the cycles."], "uncertainty_of_the_calculation": {"band gap": "0.26 eV"}}}, "run_times": {"this_calculation": ["Our DFT code, G₀W₀@r²SCAN quasiparticle energies with their ground state, 2 runs (10 atoms, 320 bands, 100 eV screening cutoff): 16 s (16 k-points) and 37 s (4×4×4 k-mesh) on 4 vCPUs (Intel Xeon).", "Our DFT code, G₀W₀@r²SCAN quasiparticle energies without the basis correction, with their ground state (10 atoms, 4×4×4 k-mesh, 320 bands, 100 eV screening cutoff): 82 s on 4 vCPUs (Intel Xeon).", "Our DFT code, G₀W₀@r²SCAN quasiparticle energies with the basis correction, with their ground state (10 atoms, 4×4×4 k-mesh, 232 bands, 100 eV screening cutoff): 92 s on 4 vCPUs (Intel Xeon).", "Our DFT code, r²SCAN single point with band energies (10 atoms, 4×4×4 k-mesh, bands at 3 k-points): 15 s on 4 vCPUs (Intel Xeon)."]}}